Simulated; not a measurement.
{"formula": "CaMg2Se3", "space_group": "Immm", "property": "band gap", "method": {"name": "HSE06, without phonons or spin–orbit coupling, but for the values that name the coupling", "program": "dft", "known_error": "In our tests on 150 semiconductors to which it gave 1 to 4 eV, HSE06 missed the measured gap by 0.3 eV on average, and was up to about 1 eV too narrow in ionic ones."}, "notes": ["The change that spin–orbit coupling makes to the gap is from HSE06 made self-consistent with it.", "In our tests on 16 gaps under 4 eV, HSE06 with the coupling was 0.2 eV narrower than measured on average, and it can be 1 eV narrower in an ionic crystal."], "structure": {"cell": {"a": 3.962, "b": 5.699, "c": 11.921}, "sites": [["Ca", "2a", 0, 0, 0], ["Mg", "4i", 0, 0, 0.333], ["Se", "2d", 0.5, 0, 0.5], ["Se", "4j", 0.5, 0, 0.1786]], "relaxed_in": "r²SCAN", "starting_structure": "a calculated one from the Alexandria database"}, "values": {"band_gap_eV": 3.12, "gap_type": "direct", "valence_top_at": "Γ", "conduction_bottom_at": "Γ", "least_direct_gap_eV": 3.12, "band_gap_with_spin_orbit_eV": 3.0, "least_direct_gap_with_spin_orbit_eV": 3.0}, "ground_state": {"method": "r²SCAN", "program": "dft", "energy_above_hull_meV_per_atom": 38, "band_gap_eV": 2.94, "magnetic_order": "none"}, "run_times": {"this_property": ["HSE06 single point (6 atoms, 72 k-points): 13 s on 16 vCPUs (AMD EPYC).", "r²SCAN+SOC single point with band energies (6 atoms, 48 k-points, with a search for the band edges over many further k-points): 12 s on 16 vCPUs (AMD EPYC).", "HSE06+SOC single point (6 atoms, 72 k-points): 50 s on 16 vCPUs (AMD EPYC).", "Together these used 20 vCPU-minutes."]}}